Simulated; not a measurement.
{"formula": "Ca2Au6Si3", "space_group": "P-62m", "property": "Bader charges", "method": {"name": "r²SCAN, with Bader's analysis of the density", "program": "our DFT code", "known_error": "In our tests on over 100 crystals, our DFT code's and VASP's mean charges of an element differed by 0.01 e in the median, and by about 0.3 e at most, in perchlorates, where our DFT code's match a calculation with all the electrons."}, "notes": ["Sites are numbered by element in the order of the structure's list, and are given only where an element's atoms differ by 0.05 e or more.", "A Bader charge is not an oxidation state: in a salt it's usually smaller, and in an alloy it also counts how the atoms share the space.", "Our own script averages the atoms' charges, and gives any maximum of the density on a bond between two like atoms of a non-metal or metalloid to those atoms.", "Electrons between the atoms, as in an electride, count as an atom's unless the density has a maximum there.", "The values leave out spin–orbit coupling."], "structure": {"cell": {"a": 7.57, "c": 4.368}, "sites": [["Ca", "2c", "1/3", "2/3", 0], ["Au", "3f", 0.2169, 0, 0], ["Au", "3g", 0.6752, 0, 0.5], ["Si", "3g", 0.3567, 0, 0.5]], "relaxed_in": "r²SCAN", "starting_structure": "a calculated one from the Alexandria database"}, "values": {"mean_charges_e": {"Ca": 1.47, "Au": -0.85, "Si": 0.72}, "charges_of_unlike_sites_e": {"Au1": -0.81, "Au2": -0.89}, "mean_basin_volumes_Å3": {"Ca": 13.5, "Au": 24.5, "Si": 14.2}}, "ground_state": {"method": "r²SCAN", "program": "our DFT code", "energy_above_hull_meV_per_atom": 0, "magnetic_order": "none"}, "run_times": {"this_property": ["Our DFT code, r²SCAN single point with Bader charges (11 atoms, 539 k-points): 38 s on 4 vCPUs (AMD EPYC)."]}}